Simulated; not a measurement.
{"material": "amorphous In₂O₃", "defect": "Ge in place of In", "method": "These results are calculated by density functional theory, in the hybrid HSE06 unless a key names another functional. The film is modelled by 6 periodic cells, with no surface, which were chosen from 8 for a low energy and a wide gap. First the learned potential PET-MAD-S 1.6 quenched them from the melt at about 60 K/ps, with springs to keep hot anions from pairing. r²SCAN then aged each by keeping whichever of over 100 local disturbances lowered it, and r²SCAN+rVV10 relaxed it to zero stress. Plain r²SCAN then relaxed its atoms once more. Each site is a random In atom of a cell. The film only relaxes about the defect, and isn't melted or annealed with it, so an impurity that was there during growth may be bonded otherwise. Our plane-wave PAW DFT code relaxed each charge at fixed volume and spin, first in r²SCAN (500 eV) from distorted starts and from the neighbouring charges' structures, and then in HSE06 (450 eV) from the best of those, at the k-point (¼, ¼, ¼), with Γ too for the band edges. Spin–orbit coupling and zero-point motion are left out. Charged cells have Kumagai and Oba's correction, and vertical levels that of Gake et al., both in our own code, with the film's dielectric constants from perturbation theory in r²SCAN, at Γ in one to three of its cells.", "known_error": "In our tests, mostly on vacancies, H and main-group guests in oxides and nitrides, a site's thermodynamic level in HSE06 moved by 0.05 eV in VASP at the same structures (root mean square), by 0.2 in a cell four times as large, and by 0.2 with 60% more starts, which moved a mean of six sites by 0.1. Most hardly moved, and a few by 1 eV or more. Those starts moved HSE06's vertical levels by 0.4 eV, and formation energies in both HSE06 and r²SCAN by 0.2, apart from two sites in Si₃N₄. Where we compared them, HSE06's gaps of such cells lay from about 1.5 eV under measured ones (SiO₂ and AlN) to about 1 over (Nb₂O₅), so whether a level near an edge is in a real film's gap isn't settled.", "check_against_measurements": "In HSE06, eleven vertical levels in amorphous oxides were 0.9 eV from measured absorption, photoemission and detrapping energies (root mean square), which misses our bar of 0.6, though an absorption also has the attraction that these leave out. The error in a change was 1.2 eV, against 2.1 for predicting none. HSE06's thermodynamic levels in two silicate glasses failed against redox potentials in melts: under 80% of pairs were in order, and changes were worse than predicting none. A melt compensates each charge and these cells don't, and the errors follow the defect's charge, by about 1 eV for each unit.", "definitions": "A level is the Fermi level at which two relaxed charges are equal in energy, whatever barrier lies between them. A vertical level keeps the atoms of its first charge, and has no attraction between electron and hole. Each method's edges are its own highest filled and lowest empty levels of the same cell with nothing added. They can be tail states, and they and the film's own traps can lie on the miscoordinated atoms that a fast quench leaves. U is the level at which a charge gains an electron less that at which it loses one. It is given only at sites where every carrier is on or beside the defect, and the spin on the Ge changes in both steps with no bond between anions made or broken, so its mean needn't be the difference of the mean levels. A carrier counts as spread if under about half of it lies in a sphere of 15 atoms' volume. So small a cell can't hold a shallow, hydrogen-like state. A state with no unpaired electron is spin-restricted. Each method has its own state of each charge, which is the lowest that it found, except that one with a spread carrier has to be 0.7 eV lower to count, and one with a carrier trapped elsewhere 0.5 eV. Charges that weren't tried can be lower, as the film itself can trap further carriers. A bond is any contact within 0.45 Å of the covalent radii's sum that no third atom bridges at over 80°. Formation energies have the Fermi level at the method's own valence edge, and exchange atoms with Ge and tetragonal In. They leave out what the glass itself gained, where undoing the defect shows a gain. If the Ge held all the change, its formal valence would be the charge plus 3. An atom's spin or share is that in its Voronoi cell.", "charges_tried": ["+1", "0", "−1"], "site": "1 of 6", "place_angstrom": [2.07, 2.82, 3.87], "bonds_of_the_In_that_was_there_in_r2scan": "O at 2.06, O at 2.14, O at 2.16, O at 2.17, O at 2.27 Å", "the_host_cells_atoms_by_number_of_bonds_in_r2scan": {"In": {"5": 13, "6": 28, "7": 1}, "O": {"3": 12, "4": 51}}, "structure_before_relaxing_made_from_the_r2scan_host": {"lattice_angstrom": [[11.032, 0.12, -0.12], [0.121, 11.403, -0.137], [-0.122, -0.139, 10.785]], "positions_angstrom": {"In1": [1.84, 6.7, 9.29], "In2": [9.65, 4.87, 6.31], "In3": [7.88, 2.33, 7.94], "In4": [6.54, 10.0, 7.52], "In5": [6.27, 4.1, 5.9], "In6": [9.14, 10.82, 5.7], "In7": [10.49, 5.0, 2.98], "In8": [1.48, 9.78, 8.03], "In9": [4.71, 3.44, 9.56], "In10": [9.07, 2.32, 4.21], "In11": [7.63, 8.54, 10.56], "In12": [1.3, 7.07, 5.53], "In13": [3.9, 9.38, 10.35], "In14": [7.4, 5.58, 8.67], "In15": [5.98, 8.79, 2.44], "In16": [9.4, 11.39, 9.0], "In17": [10.43, 6.89, 0.0], "In18": [6.09, 0.4, -0.04], "In19": [8.51, 10.86, 2.52], "In20": [4.2, 5.75, 4.13], "In21": [5.63, 0.68, 4.68], "In22": [3.38, 11.33, 2.55], "In23": [8.11, 2.72, 0.98], "In24": [0.84, 10.87, 4.02], "In25": [10.73, 3.53, 9.24], "In26": [0.56, 1.65, 6.93], "In27": [2.47, 4.25, 6.71], "In28": [9.64, 7.98, 3.02], "In29": [0.61, 9.61, 0.47], "In30": [5.18, 3.11, 2.17], "In31": [4.46, 6.92, 7.6], "In32": [0.08, 1.75, 1.26], "In33": [7.37, 5.61, 2.56], "In34": [3.83, 9.44, 5.34], "In35": [2.38, 7.63, 2.38], "In36": [2.73, 0.99, 10.05], "In37": [7.23, 7.51, 5.22], "In38": [3.84, 1.33, 7.13], "In39": [9.63, 8.28, 7.76], "In40": [2.28, 4.39, 0.65], "In41": [5.04, 6.34, 0.45], "O42": [11.32, 8.32, 9.04], "O43": [1.25, 2.34, 10.48], "O44": [8.19, 3.18, 5.94], "O45": [7.68, 1.35, 9.94], "O46": [2.03, 0.44, 7.96], "O47": [2.35, 4.81, 4.66], "O48": [10.49, 6.82, 6.45], "O49": [4.59, 5.3, 6.25], "O50": [3.22, 8.25, 8.75], "O51": [1.77, 9.74, 2.3], "O52": [2.76, 11.08, 4.61], "O53": [3.21, 3.07, 8.21], "O54": [5.43, 2.2, 6.05], "O55": [7.74, 0.29, 7.35], "O56": [4.25, 8.27, 1.21], "O57": [9.4, 1.28, 2.34], "O58": [3.17, 7.62, 4.33], "O59": [4.07, -0.02, 0.77], "O60": [2.27, 2.23, 5.83], "O61": [5.77, 9.8, 9.49], "O62": [5.76, 6.7, 9.25], "O63": [0.51, 6.91, 3.53], "O64": [2.31, 6.27, 7.27], "O65": [6.32, 3.76, 8.32], "O66": [4.71, 1.2, 9.24], "O67": [3.56, 5.47, -0.8], "O68": [9.75, 8.83, 0.98], "O69": [7.11, 10.25, 1.09], "O70": [8.75, 7.01, 9.4], "O71": [9.45, 6.16, 1.63], "O72": [8.15, 9.0, 6.35], "O73": [1.39, 7.55, 0.58], "O74": [6.29, 4.51, 0.84], "O75": [9.89, 3.36, 0.29], "O76": [3.86, 2.96, 0.55], "O77": [7.71, 0.51, 4.41], "O78": [5.44, 8.33, 6.4], "O79": [8.49, 3.82, 2.78], "O80": [10.48, 10.32, 7.35], "O81": [6.51, 1.6, 1.68], "O82": [0.45, 3.77, 7.38], "O83": [7.8, 9.0, 3.48], "O84": [1.85, 9.01, 6.16], "O85": [5.81, 4.33, 3.77], "O86": [10.61, 3.81, 4.65], "O87": [10.48, 0.92, 5.24], "O88": [7.49, 5.86, 6.55], "O89": [0.61, 5.17, 10.15], "O90": [10.02, 1.73, 8.23], "O91": [4.06, 1.83, 3.42], "O92": [5.01, 10.98, 6.34], "O93": [8.71, 6.36, 4.12], "O94": [8.34, 9.6, 8.96], "O95": [6.86, 7.3, 1.11], "O96": [2.03, 10.34, 10.03], "O97": [5.9, 6.99, 3.65], "O98": [10.11, 9.96, 3.85], "O99": [1.35, 1.07, 2.79], "O100": [1.04, 3.75, 2.24], "O101": [5.05, 10.3, 3.54], "O102": [3.52, 5.69, 2.01], "O103": [8.98, 4.29, 8.34], "O104": [10.66, 11.5, -0.05], "Ge105": [2.07, 2.82, 3.87]}}, "gap_in_hse06_ev": 2.2, "gap_in_r2scan_ev": 1.18, "levels": [{"charges": "+1/0", "above_valence_edge_in_hse06_ev": null, "below_conduction_edge_in_hse06_ev": null, "notes_on_hse06": ["Here there is no value, as a carrier is spread over the cell at charge 0."]}, {"charges": "0/−1", "above_valence_edge_in_hse06_ev": null, "below_conduction_edge_in_hse06_ev": null, "notes_on_hse06": ["Here there is no value, as a carrier is spread over the cell at charge 0."]}, {"charges": "+1/−1", "above_valence_edge_in_hse06_ev": 3.2, "below_conduction_edge_in_hse06_ev": -1.0, "notes_on_hse06": ["Here it lies above the conduction edge, so charge −1 is at best metastable."]}], "vertical_levels": [{"from_charge": "−1", "to_charge": "0", "above_valence_edge_in_hse06_ev": 1.28, "below_conduction_edge_in_hse06_ev": 0.91}], "states_in_hse06": [{"charge": "+1", "unpaired_electrons": 0, "lowest_of_the_charges_tried_at_fermi_levels": "throughout the gap", "formation_energy_in_r2scan_ev": -1.66, "correction_included_in_hse06_ev": 0.02, "bonds_of_the_added_Ge": "O at 1.79, O at 1.82, O at 1.86, O at 1.89, O at 1.96 Å", "unpaired_electrons_tried_in_either_method": [0], "starts": {"HSE06": 1, "r²SCAN": 6}, "largest_force_ev_per_angstrom": 0.016, "relaxed_positions_of_atoms_that_moved_over_0.15_angstrom": {"In5": [6.17, 3.97, 5.87], "In9": [4.59, 3.35, 9.3], "In12": [1.19, 7.23, 5.56], "In19": [8.69, 10.77, 2.45], "In21": [6.09, 0.37, 5.17], "In22": [3.52, 11.48, 2.67], "In24": [0.96, 10.9, 4.16], "In27": [2.39, 4.26, 6.54], "In29": [0.73, 9.68, 0.6], "In38": [3.57, 1.2, 6.7], "O46": [1.91, 0.47, 7.85], "O47": [2.5, 4.51, 4.44], "O51": [1.9, 9.85, 2.41], "O52": [2.92, 11.2, 4.73], "O53": [3.21, 2.96, 7.86], "O54": [5.2, 2.1, 5.72], "O55": [7.51, 0.27, 7.05], "O60": [1.99, 2.28, 5.48], "O68": [9.79, 8.96, 1.06], "O74": [6.33, 4.67, 0.92], "O76": [3.94, 3.09, 0.4], "O77": [7.92, 0.43, 4.32], "O81": [6.45, 1.72, 1.6], "O84": [1.8, 9.15, 6.08], "O86": [10.49, 3.88, 4.72], "O91": [3.65, 2.22, 3.12], "O92": [4.95, 10.86, 6.51], "O98": [10.27, 9.9, 3.9], "O99": [1.32, 1.2, 3.01], "O100": [1.12, 3.68, 2.37], "O101": [5.15, 10.35, 3.66], "O104": [10.8, 11.53, 0.0]}}, {"charge": "0", "unpaired_electrons": 1, "carriers": "some spread over the cell", "bonds_of_the_added_Ge": "O at 1.79, O at 1.82, O at 1.86, O at 1.90, O at 1.95 Å", "atoms_with_most_spin": [{"atom": "In12", "spin": 0.02, "from_the_added_atom_angstrom": 4.8, "bonds": "O at 2.09, O at 2.12, O at 2.12, O at 2.15, O at 2.31 Å"}], "other_minima": [{"uncorrected_energy_over_this_in_hse06_ev": 0.32, "unpaired_electrons": 1}], "unpaired_electrons_tried_in_either_method": [1], "starts": {"HSE06": 3, "r²SCAN": 10}, "largest_force_ev_per_angstrom": 0.013, "relaxed_positions_of_atoms_that_moved_over_0.15_angstrom": {"In5": [6.17, 3.97, 5.87], "In9": [4.59, 3.35, 9.3], "In12": [1.19, 7.23, 5.56], "In16": [9.48, 11.39, 9.13], "In19": [8.7, 10.77, 2.45], "In21": [6.09, 0.36, 5.17], "In22": [3.52, 11.48, 2.68], "In24": [0.97, 10.88, 4.19], "In27": [2.39, 4.27, 6.54], "In29": [0.73, 9.68, 0.61], "In38": [3.57, 1.2, 6.7], "O46": [1.91, 0.47, 7.85], "O47": [2.49, 4.51, 4.44], "O51": [1.9, 9.85, 2.42], "O52": [2.93, 11.21, 4.74], "O53": [3.21, 2.96, 7.86], "O54": [5.2, 2.1, 5.72], "O55": [7.51, 0.27, 7.05], "O60": [1.99, 2.28, 5.49], "O68": [9.79, 8.96, 1.06], "O74": [6.34, 4.65, 0.92], "O76": [3.93, 3.08, 0.4], "O77": [7.92, 0.42, 4.32], "O84": [1.78, 9.17, 6.06], "O91": [3.65, 2.22, 3.13], "O92": [4.95, 10.85, 6.52], "O98": [10.26, 9.9, 3.91], "O99": [1.31, 1.2, 3.02], "O100": [1.12, 3.67, 2.37], "O101": [5.15, 10.34, 3.66], "O104": [10.79, 11.53, 0.01]}}, {"charge": "−1", "unpaired_electrons": 0, "carriers": "on or beside the defect", "correction_included_in_hse06_ev": 0.16, "bonds_of_the_added_Ge": "O at 1.86, O at 1.93, O at 1.97 Å", "other_minima": [{"uncorrected_energy_over_this_in_hse06_ev": -0.51, "unpaired_electrons": 0, "carriers": "some spread over the cell"}], "unpaired_electrons_tried_in_either_method": [0, 2], "starts": {"HSE06": 2, "r²SCAN": 19}, "largest_force_ev_per_angstrom": 0.01, "relaxed_positions_of_atoms_that_moved_over_0.15_angstrom": {"In2": [9.43, 5.04, 6.19], "In7": [11.22, 5.21, 3.3], "In11": [7.75, 8.48, 10.65], "In12": [1.34, 7.13, 5.67], "In17": [10.39, 6.69, 0.21], "In21": [5.72, 0.55, 4.77], "In22": [3.44, 11.13, 2.56], "In23": [7.9, 2.93, 0.65], "In24": [0.68, 11.16, 3.74], "In32": [0.06, 1.9, 1.27], "In33": [7.53, 5.6, 2.78], "O44": [8.05, 3.2, 5.84], "O45": [7.62, 1.33, 9.79], "O47": [1.97, 5.25, 4.78], "O49": [4.47, 5.31, 6.14], "O50": [3.28, 8.12, 8.92], "O51": [1.71, 9.84, 2.13], "O52": [2.58, 10.91, 4.5], "O53": [3.32, 3.15, 8.08], "O57": [9.79, 1.09, 2.56], "O60": [2.35, 2.26, 5.56], "O63": [0.56, 7.2, 3.63], "O64": [2.33, 6.22, 7.41], "O71": [9.63, 6.06, 1.98], "O74": [6.17, 4.32, 0.47], "O75": [9.78, 3.3, 0.11], "O79": [8.09, 3.63, 2.64], "O81": [6.59, 1.56, 1.54], "O84": [2.08, 8.9, 6.4], "O85": [5.64, 4.3, 3.72], "O86": [10.33, 3.98, 4.63], "O88": [7.33, 5.86, 6.59], "O91": [4.3, 1.5, 3.45], "O93": [8.69, 6.44, 4.36], "O95": [6.91, 7.14, 1.16], "O99": [1.65, 1.27, 2.76], "O100": [0.88, 3.81, 2.04], "O101": [5.08, 10.16, 3.62], "Ge105": [2.67, 2.57, 3.75]}}]}